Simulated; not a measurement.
{"formula": "Sr6Mg2N", "space_group": "Fm-3m", "property": "optical response and colour of a metal", "method": {"name": "r²SCAN", "program": "dft", "known_error": "In our tests on 21 metals, its reflectance near 633 nm missed the measured one by 4 percentage points in the median, but by 19 to 28 in copper, TiN and AuAl₂, and in an earlier test by 38 in VN."}, "notes": ["The spectrum is that of independent particles, without local fields or spin–orbit coupling. The free electrons' damping isn't calculated, but taken as 0.1 eV. The transitions between bands are smeared by 0.1 eV, and their lifetimes, which would smooth peaks and dips, are left out."], "caution": "Some of these results are doubtful; see the notes after them.", "structure": {"cell": {"a": 11.061}, "sites": [["Sr", "24e", 0.2351, 0, 0], ["Mg", "8c", 0.25, 0.25, 0.25], ["N", "4a", 0, 0, 0]], "relaxed_in": "r²SCAN", "starting_structure": "a guess, made by putting other elements into another crystal's structure, and relaxing or resizing it with learned potentials"}, "values": {"unscreened_plasma_energy_of_free_electrons_eV": null, "reflectance_percent": null, "colour_CIELAB": null}, "ground_state": {"method": "r²SCAN", "program": "dft", "energy_above_hull_meV_per_atom": 7, "magnetic_order": "ferromagnetic"}, "notes_on_the_results": {"notes": ["The DFT code's run for the spectrum lost most of the crystal's weak moments, so these figures aren't those of its magnetic state. They aren't given as values.", "The free electrons' plasma energy is 2.51 eV. The mean ε₁ first rises through zero at 3.56 eV, but with an ε₂ of 2.4 that is too damped to count as a plasmon. With such a loss a zero counts only if its width is under a fifth of its energy, and this one's width is 1.39 eV. The lowest zero that is sharp, or has little loss, is the plasmon at 6.17 eV.", "The transitions between bands give a mean ε₂ of 38 at 0.5 eV, 14 at 1 eV, 6.8 at 2 eV, 3.1 at 3 eV and 2.0 at 5 eV. Up to 8 eV, it has a local peak of 3.5 at 4.4 eV. It is already over 1 at 0.3 eV, the lowest energy that is looked at, so no onset is given. A clear window, in which it stays under 1 just above the plasmon, is looked for only where the plasmon lies under 5 eV.", "At 633 nm (1.96 eV) the mean ε is −3.5 + 7.1i, so that −ε₁/ε₂ is 0.49, and a flat surface reflects 50%, as a mean over polarisations.", "It reflects 52% at 450 nm, 44% at 550 nm and 51% at 650 nm, with a dip to 41% at 517 nm. In daylight that is a lightness L* of 73, with a* = 9 (red is positive and green negative) and b* = −7 (yellow is positive and blue negative), for a chroma of 11.", "An opaque piece absorbs 44% of sunlight (AM1.5G), and a free film 10 nm thick would pass 52% of daylight.", "A sphere of it in water, far smaller than the wavelength, has a cross-section for absorption, in μm² for each μm³, of 48 from 400 to 700 nm and 12 from 700 to 1350 nm, as means over photon energy. Between 0.5 and 5 eV its most prominent peak is at 3.20 eV, where it is 106 and ε is −2.2 + 2.5i. The sphere's plasmon needs ε₁ near −3.5 and a small ε₂.", "From 800 to 2500 nm the transitions between bands give a mean ε₂ of 17. Within that range their ε₂ is 38 at 0.5 eV, 20 at 0.75 eV, 14 at 1 eV, 16 at 1.25 eV and 9.5 at 1.5 eV.", "The remaining notes are on the crystal's structure and ground state.", "DFT often gives a metal weak moments that the real one lacks, so this one's may not be real."]}, "run_times": {"this_property": ["r²SCAN single point with independent-particle optics (9 atoms, 7×7×7 k-mesh, 119 empty bands, k·p interpolation between the k-points, spin-polarised): 15 min on 4 vCPUs (AMD EPYC)."]}}